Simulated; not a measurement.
{"formula": "Au3GeSb", "space_group": "C2/m", "property": "Mössbauer parameters", "of": {"nucleus": "121Sb"}, "method": {"name": "r²SCAN", "program": "dft", "known_error": "In our tests its isomer shifts missed 16 measured ones by 0.5 mm/s on average, and its quadrupole couplings missed 83 measured ones of various elements, three of them Sb's, by 10% in the median."}, "notes": ["The parameters are for atoms at rest. Velocities are for the γ ray of 37.13 keV. The coupling is eQVzz, for the ground level's tabulated quadrupole moment Q of −543 mb (Stone, IAEA, INDC(NDS)-0833, 2021).", "The isomer shift is against InSb, from the density at the nucleus by a straight line that is fitted to the measured shifts of 16 sites. In our tests that line put InSb itself at +0.47 mm/s, and not at zero. How well it ranks similar crystals hasn't been tested.", "Spin–orbit coupling is left out, which can move the gradients at and beside Au and Sb. In our tests it moved some heavy elements' by next to nothing, and Bi's in Bi₂Se₃ by over half.", "Where the asymmetry is near 1, the signs and Vzz's axis say little."], "structure": {"cell": {"a": 13.22, "b": 4.457, "c": 7.631, "beta": 105.92}, "sites": [["Au", "4i", 0.0885, 0, 0.1491], ["Au", "4i", 0.1866, 0, 0.5234], ["Au", "4i", 0.3849, 0, 0.0632], ["Ge", "4i", 0.1931, 0, 0.8576], ["Sb", "4i", 0.4322, 0, 0.6294]], "relaxed_in": "r²SCAN", "starting_structure": "a calculated one from the Alexandria database"}, "values": {"sites": {"Sb": {"isomer_shift_mm_per_s": -1.71, "quadrupole_coupling_mm_per_s": -3.89, "Vzz_1e21_V_per_m2": 8.88, "asymmetry": 0.9, "Vzz_axis": "towards a neighbouring Sb"}}}, "ground_state": {"method": "r²SCAN", "program": "dft", "energy_above_hull_meV_per_atom": 87, "magnetic_order": "none"}, "notes_on_the_results": {"notes": ["By Löwdin's projections, Sb's valence shell holds 1.81 s and 3.46 p electrons, of which the p orbital along the axis of Vzz holds 1.04 electrons, and the two across it 1.21 each on average. These counts move charge from anions to cations, so they compare only between sites with like neighbours, and to about 0.03 electron. In our tests an imbalance of under 0.2 electron followed the gradient poorly. In a few test crystals an s electron was worth about −19 mm/s of shift, and a p electron +1.", "The remaining notes are on the crystal's structure and ground state.", "The crystal's relaxation began in space group P-1 with 10 atoms in the primitive cell, and ended within 0.03 Å of the higher symmetry of space group C2/m."]}, "run_times": {"this_property": ["r²SCAN single point with electric field gradients, 2 runs (10 atoms): 35 s (882 k-points) and 82 s (1,944 k-points) on 16 vCPUs (AMD EPYC).", "r²SCAN single point (10 atoms, 462 k-points): 32 s on 16 vCPUs (AMD EPYC).", "Together these used 40 vCPU-minutes."]}}